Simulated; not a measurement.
{"formula": "CaHg2TeO6", "space_group": "R-3", "property": "orbital make-up of the electronic states", "method": {"name": "r²SCAN, with Löwdin's projections of the states", "program": "our DFT code", "known_error": "In our tests on 61 crystals, our DFT code and VASP agreed within 0.05 eV on a centre and 1 point on a share nine times in ten, but another choice of orbitals often changes a share by 10 to 60% of itself, and typically moves a centre by 0.1 eV, or by 0.3 for an early metal's d and 0.7 for a metal's p."}, "notes": ["Our DFT code projects the states on free atoms' orbitals, made orthogonal by Löwdin's method, and our own script averages over energy, so counts and shares are approximate.", "A shell's centre is the mean energy of the middle 80% of its filled states, over all its element's atoms, and its marks are the means around their 10% and 90% points. Its count includes its share of the bonds, so a formally empty shell has one too.", "What a shell has below the lowest energy that is counted, as in the 2s bands of N, O and F, is left out, so its count can be short.", "Energies are from the valence-band top, and states are counted down to −12 eV, or −17 for Hg 5d and Te 5s. A shell may have gaps between its marks, so its centre is a mean and needn't be a level. Weight in a distant band can pull a mark far out, and the centre too.", "The shares of the highest filled and the lowest empty state are means over any states that are degenerate with them. Those within 0.3 eV can differ, since a flatter band nearby can outweigh that state.", "The empty d shell of Ca is projected on for the shares, and not for the counts.", "The d shell of Ca is wide enough to take in part of the neighbours' states, so its weight in the filled states can be too high.", "These states are calculated without spin–orbit coupling, which would split Hg 5d and Te 5p.", "The remaining notes are on the crystal's structure and ground state.", "The gap in r²SCAN is typically 20 to 30% too narrow, by our tests."], "caution": "Some of these results are doubtful; see the notes after them.", "values": {"filled_shells": {"Hg 5d": {"electrons_per_atom": 9.9, "centre_eV": -4.99, "lower_mark_eV": -6.0, "upper_mark_eV": -2.6}, "Te 5s": {"electrons_per_atom": 0.7, "centre_eV": -9.41, "lower_mark_eV": -9.5, "upper_mark_eV": -8.4}, "Te 5p": {"electrons_per_atom": 1.2, "centre_eV": -5.28, "lower_mark_eV": -6.4, "upper_mark_eV": -3.4}, "O 2p": {"electrons_per_atom": 5.1, "centre_eV": -2.38, "lower_mark_eV": -5.8, "upper_mark_eV": -0.5}}, "shares_within_0.3_eV_of_the_valence_band_top_percent": {"O 2p": 88, "Hg 5d": 10, "the rest": 1}, "shares_within_0.3_eV_of_the_conduction_band_bottom_percent": {"O 2p": 29, "Te 5s": 5, "Hg 5d": 3, "the rest": 63}, "shares_of_the_highest_filled_state_percent": {"O 2p": 88, "Hg 5d": 10, "the rest": 1}, "shares_of_the_lowest_empty_state_percent": {"O 2p": 27, "Te 5s": 5, "Hg 5d": 3, "the rest": 65}}, "structure": {"cell": {"a": 5.674, "c": 14.401}, "sites": [["Ca", "3a", 0, 0, 0], ["Hg", "6c", 0, 0, 0.2487], ["Te", "3b", 0, 0, 0.5], ["O", "18f", 0.0357, 0.2944, 0.5778]], "relaxed_in": "r²SCAN", "starting_structure": "a calculated one from the Alexandria database"}, "ground_state": {"method": "r²SCAN", "program": "our DFT code", "energy_above_hull_meV_per_atom": 1, "magnetic_order": "none"}, "notes_on_the_results": {"notes": ["The rest of the states lies in shells that aren't named, such as most elements' outer s, or in no orbital, as between the atoms. At the conduction-band bottom it is so large that the named shells are a poor description. Most metals' empty p shells aren't projected on, so their neighbours' counts and shares take in part of that weight."]}, "run_times": {"this_property": ["Our DFT code, r²SCAN single point with density of states, 2 runs (10 atoms, 6×6×6 k-mesh, 12×12×12 k-mesh for the density of states): 15 to 28 s each on 16 vCPUs (Intel Xeon).", "Of these, the runs added for the analysis of the shells (methods run: r²SCAN) used 7.5 vCPU-minutes.", "Of these, the runs added for the analysis of the band edges (methods run: r²SCAN) used 4.0 vCPU-minutes.", "A calculation may also rest on runs that weren't added for it."]}}